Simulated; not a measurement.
{"formula": "NaTbF4", "space_group": "I4_1/amd", "property": "Bader charges", "method": {"name": "r²SCAN, with Bader's analysis of the density", "program": "our DFT code", "known_error": "In our tests on ten compounds of lanthanides with 4f in the core, our DFT code's charge on the lanthanide was 0.03 to 0.08 e higher than VASP's, and no other element's differed by more."}, "notes": ["A Bader charge is not an oxidation state: in a salt it's usually smaller, and in an alloy it also counts how the atoms share the space.", "Our own script averages the atoms' charges, and gives any maximum of the density on a bond between two like atoms of a non-metal or metalloid to those atoms.", "The remaining notes are on the crystal's structure and ground state.", "Tb is calculated as trivalent, with its 4f electrons held in the core, so their moment and levels are left out. Its PAW file is pslibrary's, regenerated with an added f projector that was set by agreement with VASP.", "Tb's filled 4f level can really lie above the anions' bands, and narrow the gap greatly.", "The gap in r²SCAN is usually too narrow, unless a real 4f level lies inside it."], "structure": {"origin_choice": 2, "cell": {"a": 5.419, "c": 10.739}, "sites": [["Na", "4a", 0, 0.75, 0.125], ["Tb", "4b", 0, 0.25, 0.375], ["F", "16f", 0.2667, 0, 0]], "relaxed_in": "r²SCAN", "starting_structure": "a calculated one from the Open Quantum Materials Database"}, "values": {"mean_charges_e": {"Na": 0.91, "Tb": 2.39, "F": -0.82}, "mean_basin_volumes_Å3": {"Na": 7.9, "Tb": 13.2, "F": 14.4}}, "ground_state": {"method": "r²SCAN", "program": "our DFT code", "energy_above_hull_meV_per_atom": 27, "magnetic_order_without_4f_moments": "none"}, "notes_on_the_results": {"notes": ["The remaining notes are on the crystal's structure and ground state.", "The crystal lies 27 meV per atom above another structure of this formula, one built by analogy with a form of NaYF₄, in space group P1."]}, "run_times": {"this_property": ["Our DFT code, r²SCAN single point with Bader charges (12 atoms, 245 k-points): 11 s on 4 vCPUs (Intel Xeon)."]}}